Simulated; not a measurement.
{"title": "CH₃F breaking the Si–N back bond (to *NH) of (*N)₂(*NH)SiF, on β-Si₃N₄(0001) with 6.0 F and 6.0 NH per nm²", "sort": "cleavage of a back bond", "process": "chemical etching, by neutral molecules or atoms in a vacuum, with no ions, light or solvent", "equation": "(*N)₂(*NH)SiF + CH₃F(g) → (*N)₂SiF₂ + *NH(CH₃)", "notation": "A star marks an atom that is bound to the rest of the solid, a dot a dangling bond, and (g) one molecule or atom in the gas.", "surface": "β-Si₃N₄(0001) with 6.0 F and 6.0 NH per nm².", "molecules": ["CH₃F, fluoromethane"], "series": [{"series": "A molecule breaks one of a surface atom's bonds (the proton's relay: none; the surface: β-Si₃N₄(0001) with 6.0 F and 6.0 NH per nm²; the site: 1; the bond: to *NH (a back bond); the atom's end groups: F; the atom's bonds to the solid: 3)", "what_changes": "the etchant", "here": "CH₃F"}, {"series": "A molecule breaks one of a surface atom's bonds (the etchant: CH₃F; the proton's relay: none; the atom's end groups: F; the atom's bonds to the solid: 3; the kind of bond: one to the solid)", "what_changes": "the surface and its site", "here": "β-Si₃N₄(0001) with 6.0 F and 6.0 NH per nm²; site 1; (*N)₂(*NH)SiF; bond to *NH (a back bond)"}, {"series": "A molecule breaks one of a surface atom's bonds (the etchant: CH₃F; the proton's relay: none; the surface: β-Si₃N₄(0001) with 6.0 F and 6.0 NH per nm²; the site: 1; the atom's end groups at first: F; the kind of bond: one to the solid; the earlier steps' gas: HF)", "what_changes": "the number of earlier steps on that atom", "here": "0, (*N)₂(*NH)SiF, bond to *NH (a back bond)"}], "method": {"slab": "The slab was cut from the bulk crystal, with five atomic planes. Its lowest layers are held at the bulk's places, and their cut bonds are capped with H. Its top was annealed with the learned potential PET-MAD-S 1.6, and r²SCAN+rVV10 then chose among several forms. For this record DFT relaxed all but the 60 held atoms of the slab's 141 (Si₄₅N₆₀H₂₇F₉), in a periodic cell of 13.16 by 13.16 Å at 120° (1.50 nm²) that is 25 Å high. The cell's sides and the held atoms' places were set beforehand, with our DFT code, another plane-wave PAW code.", "dft": "Plane-wave PAW DFT in VASP 6.6.1, with a cutoff of 500 eV, the Γ point alone, Gaussian smearing of 0.01 eV and a dipole correction. Each gas is one molecule in a box, at the same cutoff. The PAW datasets are VASP's C_GW_new, F_GW_new, H_GW, N_GW_new and Si, whose projectors are applied in real space on slabs. Structures were converged on r²SCAN+rVV10's own forces, to 0.03 eV/Å unless a doubt says otherwise, by our optimiser, in which a learned potential only chooses the next point. Each energy is then a single point from a fresh start, with its total moment held at a whole number. Where a closed shell on a slab had orbitals that polarise easily, or a narrow gap, a start with opposed moments was tried too, and a triplet if that won, if the gap was narrow or, in r²SCAN+rVV10, if one atom had filled and empty levels close together. A molecule with a small gap was tried at other total moments. Other methods began from r²SCAN+rVV10's moments, and on a slab kept an open shell's total. The lowest state is given, and that search can miss a lower one. The values in HSE06-D3(BJ), rev-vdW-DF2 and RPBE are such single points on r²SCAN+rVV10's structures, and not those methods' own minima or saddles. RPBE has no dispersion term, so can put a state that dispersion binds, as it does a large adsorbed molecule, far too high. Short launches in RPBE start each run, seed its spins, and print the charges of r²SCAN+rVV10's orbitals, which they then hold still. Their energies and forces, of which VASP can warn, aren't used. HSE06's exact exchange is on VASP's coarser grid (PRECFOCK = Fast), which by an estimate puts about 1% of such cases off by 0.02 to 0.05 eV, or over 10% of a small value.", "search": "Paths were searched with the potential PET-MAD (PET-MAD-S 1.6, learned from r²SCAN without spin), with D3(BJ) added. From 1 choice of reacting atoms it relaxed 98 poses with the bonds half made, tried to climb from 4 of them to saddles, and drove the bonds from 26 other starts, and found 23 paths, repeats included. 2 of the lowest paths were then tried in DFT. Each saddle has a negative curvature in DFT, and was followed down on both sides. A lower path, or another reaction altogether, may exist. Any barrier between the gas and the path's start wasn't searched for in DFT. Beside those counts, a second search from 21 new starts, with another learned potential, offered DFT one further path. The lowest product was also sought by a second search, from new starts. ", "clusters": "A value “on a cluster” is the slab's in HSE06-D3(BJ), plus the named method's less HSE06-D3(BJ)'s on CH11F2N3Si2, which is cut from each structure around the reacting atoms, with H on its 7 cut bonds. A gas is its own cluster. Those runs are PySCF's, all-electron and scalar-relativistic (X2C), with density fitting and no counterpoise correction. The functionals are in x2c-TZVPPall with added diffuse functions, and the VV10 and rVV10 terms are evaluated on densities that were converged without them. CCSD(T) is on restricted Hartree–Fock orbitals in x2c-TZVPPall, with a frozen core, and without the empty natural orbitals that MP2 and HSE06 hardly fill. MP2 adds those orbitals and the step to x2c-QZVPPall with diffuse functions, without extrapolating. Whatever the cluster leaves out, such as most of a molecule's binding by dispersion, stays the hybrid's. As a test of the cut, the change from r²SCAN+rVV10 to HSE06-D3(BJ) in the barrier differs by 0.07 eV between cluster and slab, or 2% of that value. In six steps of deposition, ωB97M-V's values on a cluster lay a mean 0.07 eV (6%) from its values on the whole slab in our DFT code, mostly binding more, and 0.19 eV (25%) for one adsorption.", "zero_point_terms": "They are harmonic, from the vibrations of 12 atoms at and around the reacting bonds, with all the others held. DFT's are from central differences of 0.03 Å, which soften the turning of an X–H, so that a free H₂'s or HF's reads up to about 200i cm⁻¹. "}, "known_errors": ["Where 17 saddles from the same search were set against experiments, mostly for small molecules on silicon and metals, r²SCAN+rVV10's energy from the gas was off by 0.38 eV on average (70% of their mean size), and too low in 16. Against seven measured activation energies of eliminations from silanes, halodisilanes and germanes in the gas, r²SCAN+rVV10 with zero-point terms was off by 0.18 eV on average (8%), and missed our mark on the changes between like reactions (0.28 eV off, or about 100% of their mean size). On those molecules ωB97M-V (7%) and CCSD(T) (5%) met our marks. The highest step of one atom's removal didn't predict the measured activation energies of eight whole etches of Si and SiO₂, and missed our mark. Three of those, all by halogens or their atoms, had a stage for which no path to a stable product was found, and the other five were off by 0.8 eV on average (about 80%). These checks, and any counts of repeated searches, are from calculations in our DFT code, another code. The quickest 26 of 28 steps that were searched afresh in both codes had the same sort of outcome, though in one a search found only a part of the path. Their r²SCAN+rVV10 barriers and other energies differed by a mean 0.018 eV (under 2%), and by at most 0.05 eV but for two reaction energies (0.13 and 0.28 eV), whose searches probably found different products. The other 2 weren't compared.", "In a random 44 steps with a whole barrier, a harder search from another seed moved that by a mean 0.04 eV (3%), and lowered no highest saddle by over 0.05 eV, but in two it found only a barrier 0.3 or 0.5 eV (5 or 48%) higher. Of eight with a partial or stray path, it lowered one by 1.05 eV (75% of those barriers' mean). Of 11 with no barrier, it gave a saddle in one. ", "Energies are electronic ones, extrapolated to no smearing, with no zero-point, thermal or entropy terms and no spin–orbit coupling. They hold for this slab and coverage, and the slab's size wasn't varied for this case."], "reacting_bonds": {"mechanism_searched": "The reacting Si atom gains F, and the N atom from which it parts gains CH₃.", "site_and_mechanism": "directly", "bonds_to_form": ["Si85–F146", "N99–C142"], "bonds_to_break": ["F146–C142", "Si85–N99"]}, "outcome": "Two saddles were found on the path. On the way other bonds change, and later change back (in intermediate 1, Si85–C142 formed). Its path passes a lower adduct in which the bond stays as a dative one (intermediate 2, 0.88 eV below the product in r²SCAN+rVV10), and like steps that are written as additions stop at that adduct. ", "values": [{"quantity": "barrier", "definition": "The energy of saddle 1 less that of the adsorbed complex. It's the path's largest rise from a minimum to a later saddle. The path itself starts 0.12 eV above the latter, and no barrier between those two was calculated.", "eV": {"r²SCAN+rVV10": 3.3, "CCSD(T) on a cluster": 3.67, "HSE06-D3(BJ)": 3.63, "rev-vdW-DF2": 3.19, "RPBE": 3.75, "ωB97M-V on a cluster": 3.62}, "agreement": "The slab's 3 methods with dispersion span 0.44 eV, or 13% of r²SCAN+rVV10's value.", "zero_point_term_to_add_eV": {"r²SCAN+rVV10": -0.03}}, {"quantity": "saddle's energy from the gas", "definition": "The energy of saddle 1 less that of the reactants apart. It's negative where the saddle lies below the gas's level.", "eV": {"r²SCAN+rVV10": 2.9, "CCSD(T) on a cluster": 3.35, "HSE06-D3(BJ)": 3.31, "rev-vdW-DF2": 2.86, "RPBE": 3.83, "ωB97M-V on a cluster": 3.3}, "agreement": "The slab's 3 methods with dispersion agree on the sign, and span 0.45 eV, or 16% of r²SCAN+rVV10's value. RPBE, without dispersion, has the same sign as r²SCAN+rVV10.", "zero_point_term_to_add_eV": {"r²SCAN+rVV10": 0.01}}, {"quantity": "reverse barrier", "definition": "The energy of saddle 1 less that of intermediate 2. It's the largest such rise on the way back from the path's end.", "eV": {"r²SCAN+rVV10": 1.82, "CCSD(T) on a cluster": 2.22, "HSE06-D3(BJ)": 2.13, "rev-vdW-DF2": 1.71, "RPBE": 1.65, "ωB97M-V on a cluster": 2.16}, "agreement": "The slab's 3 methods with dispersion span 0.42 eV, or 23% of r²SCAN+rVV10's value.", "zero_point_term_to_add_eV": {"r²SCAN+rVV10": -0.14}}, {"quantity": "largest rise", "definition": "Each method's own largest rise from one state to a later one, between the reactants and the products, among the states that it calculated. In r²SCAN+rVV10 it's from the adsorbed complex to saddle 1.", "eV": {"r²SCAN+rVV10": 3.3, "CCSD(T) on a cluster": 3.67, "HSE06-D3(BJ)": 3.63, "rev-vdW-DF2": 3.19, "RPBE": 3.83, "ωB97M-V on a cluster": 3.62}, "agreement": "The slab's 3 methods with dispersion span 0.44 eV, or 13% of r²SCAN+rVV10's value.", "zero_point_term_to_add_eV": {"r²SCAN+rVV10": -0.03}}, {"quantity": "adsorption energy", "definition": "The energy of the adsorbed complex less that of the reactants apart. It's negative where the gas binds, before it reacts. Only places near the reacting sites were searched.", "eV": {"r²SCAN+rVV10": -0.41, "CCSD(T) on a cluster": -0.33, "HSE06-D3(BJ)": -0.32, "rev-vdW-DF2": -0.34, "RPBE": 0.08, "ωB97M-V on a cluster": -0.32}, "agreement": "The slab's 3 methods with dispersion agree on the sign, and span 0.09 eV, or 22% of r²SCAN+rVV10's value. RPBE, without dispersion, has the opposite sign to r²SCAN+rVV10.", "zero_point_term_to_add_eV": {"r²SCAN+rVV10": 0.04}}, {"quantity": "reaction energy", "definition": "The energy of the path's end less that of the reactants apart. It's negative where the step releases energy. The product is the minimum in which this path ends, and may not be the lowest.", "eV": {"r²SCAN+rVV10": 1.95, "CCSD(T) on a cluster": 2.05, "HSE06-D3(BJ)": 2.12, "rev-vdW-DF2": 2.0, "RPBE": 2.95, "ωB97M-V on a cluster": 2.03}, "agreement": "The slab's 3 methods with dispersion agree on the sign, and span 0.17 eV, or 9% of r²SCAN+rVV10's value. RPBE, without dispersion, has the same sign as r²SCAN+rVV10.", "zero_point_term_to_add_eV": {"r²SCAN+rVV10": 0.12}}], "rate_constants": {"about": "log₁₀ of rates in s⁻¹ over one saddle at one site, by harmonic transition-state theory. Each takes its method's energies, and r²SCAN+rVV10's quantum vibrations of the atoms that the zero-point terms cover, with those under 50 cm⁻¹ raised to that. The spread is that of the methods with dispersion. It isn't the whole error, since tunnelling, other paths, anharmonic motion and the other atoms' entropy are left out. None is given where a barrier is too low for the theory, or from a molecule that the method binds by under 3kT. They haven't been checked against measurements, and aren't rates of growth or etching.", "tables": [{"of": "From the gas over saddle 1. It's for a free site and an ideal gas at 1 Torr, and holds while adsorbed molecules mostly desorb again. None is given where they would mostly fill the site.", "rates": [{"celsius": 25, "log10_per_second": {"r²SCAN+rVV10": -48.3, "CCSD(T) on a cluster": -55.9, "HSE06-D3(BJ)": -55.3, "rev-vdW-DF2": -47.6, "RPBE": -64.0, "ωB97M-V on a cluster": -55.0}, "spread_in_decades": 8.3}, {"celsius": 250, "log10_per_second": {"r²SCAN+rVV10": -27.1, "CCSD(T) on a cluster": -31.5, "HSE06-D3(BJ)": -31.1, "rev-vdW-DF2": -26.7, "RPBE": -36.1, "ωB97M-V on a cluster": -31.0}, "spread_in_decades": 4.8}, {"celsius": 600, "log10_per_second": {"r²SCAN+rVV10": -15.6, "CCSD(T) on a cluster": -18.2, "HSE06-D3(BJ)": -18.0, "rev-vdW-DF2": -15.4, "RPBE": -21.0, "ωB97M-V on a cluster": -17.9}, "spread_in_decades": 2.8}]}, {"of": "From the adsorbed complex over saddle 1. The molecule can desorb instead, so this doesn't rank gases by how readily they react.", "rates": [{"celsius": 25, "log10_per_second": {"r²SCAN+rVV10": -44.5, "CCSD(T) on a cluster": -50.7, "HSE06-D3(BJ)": -50.0, "rev-vdW-DF2": -42.6, "RPBE": null, "ωB97M-V on a cluster": -49.9}, "spread_in_decades": 8.1}, {"celsius": 250, "log10_per_second": {"r²SCAN+rVV10": -20.9, "CCSD(T) on a cluster": -24.4, "HSE06-D3(BJ)": -24.1, "rev-vdW-DF2": -19.8, "RPBE": null, "ωB97M-V on a cluster": -23.9}, "spread_in_decades": 4.6}, {"celsius": 600, "log10_per_second": {"r²SCAN+rVV10": -8.3, "CCSD(T) on a cluster": -10.4, "HSE06-D3(BJ)": -10.2, "rev-vdW-DF2": -7.6, "RPBE": null, "ωB97M-V on a cluster": -10.1}, "spread_in_decades": 2.8}]}, {"of": "Backwards from intermediate 2 over saddle 1.", "rates": [{"celsius": 25, "log10_per_second": {"r²SCAN+rVV10": -15.9, "CCSD(T) on a cluster": -22.6, "HSE06-D3(BJ)": -21.1, "rev-vdW-DF2": -13.9, "RPBE": -12.9, "ωB97M-V on a cluster": -21.5}, "spread_in_decades": 8.7}, {"celsius": 250, "log10_per_second": {"r²SCAN+rVV10": -3.3, "CCSD(T) on a cluster": -7.2, "HSE06-D3(BJ)": -6.3, "rev-vdW-DF2": -2.2, "RPBE": -1.6, "ωB97M-V on a cluster": -6.6}, "spread_in_decades": 5.0}, {"celsius": 600, "log10_per_second": {"r²SCAN+rVV10": 3.4, "CCSD(T) on a cluster": 1.1, "HSE06-D3(BJ)": 1.7, "rev-vdW-DF2": 4.1, "RPBE": 4.5, "ωB97M-V on a cluster": 1.5}, "spread_in_decades": 3.0}]}]}, "notes": ["Where two minima follow each other on the path, the saddle between them wasn't located. They can differ in conformation or in bonding.", "A separate search over sites and conformers found no product of this equation alone that lies more than 0.05 eV below this path's."], "states": {"about": "All of these are r²SCAN+rVV10's, unless a key names another method. An atom's number is its place in the cell, and a bonded neighbour is any atom within about 1.3 times the sum of the covalent radii, which at a saddle can be a mere contact. Energies count from the surface before the step, with any arriving gas far away. An imaginary wavenumber is from DFT's curvature along a direction that the optimiser's model gave, so its size is roughly a lower limit. Stiff vibrations are the harmonic ones above 1300 cm⁻¹, of the atoms around the reacting bonds alone. A slab's gap and edges are those of the whole thin slab at its k-points, surface states and underside included, so they aren't the material's own. Where a molecule has no bound empty level, its LUMO is a state of its box. The dipole is the whole cell's, and is positive where its positive end is on top. Bader's charges are from VASP's smooth valence density, in basins that critic2 found, and in tests lay up to 0.23 e from those of our DFT code (about 6% of Si's, and 10% of H's). ", "in_order": [{"state": "the surface before the step", "is": "a minimum", "lengths_Å": {"Si85–N99": 1.69}, "stiff_vibrations_per_cm": [3535], "bonded_neighbours_Å": {"Si85": "F133 1.60, N99 1.69, N94 1.71, N79 1.72", "N99": "H132 1.01, Si85 1.69, Si72 1.71"}, "bader_charges_e": {"Si85": 3.15, "N99": -2.01}, "gap_eV": {"r²SCAN+rVV10": 4.59, "HSE06-D3(BJ)": 4.98}, "band_edges_from_the_vacuum_eV": {"r²SCAN+rVV10": {"highest_filled": -6.26, "lowest_empty": -1.67}, "HSE06-D3(BJ)": {"highest_filled": -6.93, "lowest_empty": -1.95}}, "dipole_e_Å": -0.95, "angles_deg": {"Si85–N99–Si72": 128}}, {"state": "the arriving gas", "is": "a molecule of CH₃F", "lengths_Å": {"F146–C142": 1.39}, "stiff_vibrations_per_cm": [1467, 1481, 1483, 3018, 3108, 3110], "bonded_neighbours_Å": {"C142": "H145 1.09, H143 1.09, H144 1.09, F146 1.39", "F146": "C142 1.39"}, "bader_charges_e": {"C142": 0.56, "F146": -0.67}, "homo_lumo_gap_eV": {"r²SCAN+rVV10": 8.3, "HSE06-D3(BJ)": 9.04}}, {"state": "the adsorbed complex", "is": "a minimum off the path, the lowest that was found with the gas whole, which may lie at another site", "energy_eV": -0.41, "lengths_Å": {"F146–C142": 1.41, "F146–H126": 2.15, "F146–H129": 2.15}, "stiff_vibrations_per_cm": [1463, 1479, 1482, 3036, 3138, 3141, 3497], "bonded_neighbours_Å": {"H126": "N102 1.02", "H129": "N105 1.02", "C142": "H143 1.09, H145 1.09, H144 1.09, F146 1.41", "F146": "C142 1.41"}, "bader_charges_e": {"H126": 0.48, "H129": 0.48, "C142": 0.54, "F146": -0.67, "sum over the atoms from the gas": 0.01}, "gap_eV": {"r²SCAN+rVV10": 4.6, "HSE06-D3(BJ)": 5.02}, "dipole_e_Å": -0.57}, {"state": "the path's start", "is": "a minimum", "energy_eV": -0.29, "lengths_Å": {"Si85–F146": 3.42, "N99–C142": 3.66, "F146–C142": 1.4, "Si85–N99": 1.69}}, {"state": "saddle 1", "is": "a saddle", "energy_eV": 2.9, "lengths_Å": {"Si85–F146": 1.77, "N99–C142": 2.43, "F146–C142": 2.2, "Si85–N99": 1.79}, "angles_deg": {"C142–F146–Si85": 86, "N99–Si85–F146": 82, "F146–C142–N99": 60, "Si85–N99–C142": 79}, "imaginary_wavenumber_per_cm": 359, "stiff_vibrations_per_cm": [1402, 1442, 3117, 3311, 3330, 3470], "bonded_neighbours_Å": {"Si85": "F133 1.65, F146 1.77, N94 1.72, N99 1.79, N79 1.85", "N99": "H132 1.02, Si72 1.76, Si85 1.79", "C142": "H145 1.08, H143 1.08, H144 1.08", "F146": "Si85 1.77"}, "bader_charges_e": {"Si85": 3.18, "N99": -1.79, "C142": -0.03, "F146": -0.78, "sum over the atoms from the gas": -0.26}, "gap_eV": {"r²SCAN+rVV10": 1.12, "HSE06-D3(BJ)": 2.08}, "dipole_e_Å": -0.74}, {"state": "intermediate 1", "is": "a minimum", "energy_eV": 1.24, "lengths_Å": {"Si85–F146": 1.68, "N99–C142": 1.52, "F146–C142": 2.54, "Si85–N99": 1.91}, "other_bonds_since_the_reactants": "Si85–C142 formed"}, {"state": "intermediate 2", "is": "a minimum", "energy_eV": 1.08, "lengths_Å": {"Si85–F146": 1.67, "N99–C142": 1.51, "F146–C142": 2.64, "Si85–N99": 1.9}, "stiff_vibrations_per_cm": [1434, 1451, 1496, 1526, 3069, 3174, 3229, 3291], "bonded_neighbours_Å": {"Si85": "F133 1.65, F146 1.67, N79 1.76, N94 1.85, N99 1.90", "N99": "H132 1.03, C142 1.51, Si72 1.80, Si85 1.90", "C142": "H145 1.07, H144 1.08, H143 1.09, N99 1.51", "F146": "Si85 1.67"}, "bader_charges_e": {"Si85": 3.18, "N99": -1.68, "C142": 0.33, "F146": -0.86, "sum over the atoms from the gas": -0.38}, "gap_eV": {"r²SCAN+rVV10": 4.57, "HSE06-D3(BJ)": 4.99}, "dipole_e_Å": -1.02}, {"state": "saddle 2", "is": "a saddle", "energy_eV": 1.98, "lengths_Å": {"Si85–F146": 1.6, "N99–C142": 1.5, "F146–C142": 2.42, "Si85–N99": 2.73}, "angles_deg": {"C142–F146–Si85": 96, "N99–Si85–F146": 60, "F146–C142–N99": 70, "Si85–N99–C142": 86}, "stiff_vibrations_per_cm": [1464, 1487, 1505, 1520, 3017, 3068, 3278, 3583], "bonded_neighbours_Å": {"Si85": "F146 1.60, F133 1.61, N79 1.71, N94 1.73", "N99": "H132 1.01, C142 1.50, Si72 1.78", "C142": "H145 1.07, H144 1.09, H143 1.09, N99 1.50", "F146": "Si85 1.60"}, "bader_charges_e": {"Si85": 3.17, "N99": -1.57, "C142": 0.39, "F146": -0.86, "sum over the atoms from the gas": -0.41}, "gap_eV": {"r²SCAN+rVV10": 4.56, "HSE06-D3(BJ)": 4.97}, "dipole_e_Å": -0.91}, {"state": "the path's end", "is": "a minimum", "energy_eV": 1.95, "lengths_Å": {"Si85–F146": 1.6, "N99–C142": 1.49, "F146–C142": 2.4, "Si85–N99": 2.97}, "stiff_vibrations_per_cm": [1463, 1483, 1501, 1522, 3025, 3074, 3234, 3568], "bonded_neighbours_Å": {"Si85": "F146 1.60, F133 1.60, N79 1.71, N94 1.72", "N99": "H132 1.01, C142 1.49, Si72 1.78", "C142": "H145 1.08, H143 1.09, H144 1.09, N99 1.49", "F146": "Si85 1.60"}, "bader_charges_e": {"Si85": 3.17, "N99": -1.58, "C142": 0.41, "F146": -0.86, "sum over the atoms from the gas": -0.42}, "gap_eV": {"r²SCAN+rVV10": 4.55, "HSE06-D3(BJ)": 4.97}, "dipole_e_Å": -0.9}]}, "structures": {"about": "Positions in Å of the reacting groups and the atoms that hold them, with the vacuum along +z. The minima and saddles are r²SCAN+rVV10's. The slab is periodic in its plane, so two bonded atoms may be printed a cell apart.", "the path's start": "Si72 -1.16 2.41 11.57; N79 2.00 1.40 11.53; Si85 1.54 2.22 12.98; N94 2.19 3.80 13.13; N99 -0.14 2.35 12.94; H132 -0.58 2.61 13.82; F133 2.06 1.40 14.25; C142 -0.12 1.43 16.49; H143 0.76 1.49 17.12; H144 0.01 0.66 15.73; H145 -1.02 1.24 17.08; F146 -0.27 2.66 15.85", "saddle 1": "Si72 -1.15 2.36 11.57; N79 1.95 1.41 11.60; Si85 1.63 2.21 13.24; N94 2.24 3.81 13.09; N99 -0.14 2.22 13.00; H132 -0.57 2.74 13.76; F133 2.73 1.20 13.94; C142 0.07 0.55 14.75; H143 1.06 0.33 15.11; H144 -0.31 -0.03 13.93; H145 -0.62 1.02 15.44; F146 1.15 2.47 14.93", "saddle 2": "Si72 -1.25 2.46 11.67; N79 2.08 1.37 11.53; Si85 1.85 1.97 13.12; N94 2.15 3.67 13.17; N99 -0.69 2.95 13.28; H132 -1.14 3.85 13.27; F133 2.86 1.36 14.23; C142 -0.58 2.72 14.76; H143 -1.38 3.29 15.24; H144 0.37 3.12 15.13; H145 -0.67 1.70 15.05; F146 0.65 1.01 13.58", "the path's end": "Si72 -1.26 2.48 11.70; N79 2.13 1.37 11.50; Si85 1.89 1.96 13.08; N94 2.13 3.67 13.15; N99 -0.87 3.02 13.35; H132 -1.52 3.79 13.38; F133 2.78 1.32 14.25; C142 -0.54 2.76 14.77; H143 -1.19 3.40 15.37; H144 0.49 3.06 15.02; H145 -0.68 1.74 15.09; F146 0.57 1.13 13.41"}, "notes_on_the_results": {"doubts": ["The crystal's own narrow channels run straight through the slab, to its held back. Its lowest empty level lies at its back."]}, "run_times": ["search for the lowest product with the learned potential PET-MAD and D3(BJ) (146 atoms): 658 s on 16 vCPUs (AMD EPYC).", "search for the step's paths with the learned potential PET-MAD and D3(BJ) (146 atoms): 8,806 s on 16 vCPUs (AMD EPYC).", "starts for a second search with the learned potential PET-MAD and D3(BJ) (146 atoms): 580 s on 8 vCPUs (AMD EPYC).", "searches for saddles and their ends with a learned potential, and not DFT (146 atoms): 53 s on one shared H100.", "single points on a second search's paths with the learned potential PET-MAD and D3(BJ) (146 atoms): 91 s on 4 vCPUs (AMD EPYC).", "first guesses at the step's saddles with the learned potential PET-MAD and D3(BJ) (146 atoms): 813 s on 16 vCPUs (AMD EPYC).", "relaxations with a learned potential, and not DFT (146 atoms): 52 s on one shared H100.", "checks of the proposed structures with the learned potential PET-MAD and D3(BJ) (146 atoms): 21 s on 8 vCPUs (AMD EPYC).", "single points of a molecule or a capped cluster in HSE06-D3(BJ), ωB97M-V, r²SCAN+rVV10, in a triple-zeta basis, in PySCF, 7 runs (5 to 19 atoms): 17 to 156 s each on 8 vCPUs (AMD EPYC, Intel Xeon).", "CCSD(T) of a molecule or a capped cluster in a triple-zeta basis, with MP2 in a quadruple-zeta one, in PySCF, 2 runs (5 to 14 atoms): 13 to 110 s each on 8 vCPUs (AMD EPYC).", "CCSD(T) of a molecule or a capped cluster in a triple-zeta basis, with MP2 in a quadruple-zeta one, in PySCF, 5 runs (19 atoms): 433 to 879 s each on 16 vCPUs (AMD EPYC, Intel Xeon)."]}